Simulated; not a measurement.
{"formula": "LiNbSiO5", "space_group": "C2/c", "property": "refractive index and optical absorption", "method": {"name": "r²SCAN by independent particles, moved to HSE06's gap, without excitons, local fields, phonons or spin–orbit coupling", "program": "dft", "known_error": "In our tests on 54 crystals with direct gaps over 1.2 eV, it missed the refractive index measured below the gap by 3% on average, while Abbe numbers were about a quarter too high, and absorption near the edge was often only half the measured."}, "notes": ["The onsets share the error of HSE06's gap. In our tests on 35 oxides of early transition metals to which it gave over 4 eV, HSE06's gap was always wider than the measured one, mostly an edge of absorption, by 1.0 eV on average.", "Coordinates of k are in the reciprocal axes of the conventional cell.", "The remaining notes are on the crystal's structure and ground state.", "In a wide-gap oxide of Ti, V, Nb, Ta, Mo or W, the gap in r²SCAN is typically 0 to 15% below the measured edge of absorption, by our tests."], "structure": {"cell": {"a": 7.436, "b": 7.953, "c": 7.422, "beta": 119.15}, "sites": [["Li", "4e", 0, 0.3163, 0.25], ["Nb", "4a", 0, 0, 0], ["Si", "4e", 0, 0.6419, 0.25], ["O", "4e", 0, 0.0753, 0.25], ["O", "8f", 0.0129, 0.2393, 0.5782], ["O", "8f", 0.1932, 0.4881, 0.8537]], "relaxed_in": "r²SCAN", "starting_structure": "a calculated one from the Alexandria database"}, "values": {"refractive_index_at_long_wavelengths": 1.91, "electronic_permittivity": 3.65, "refractive_index_at_589_nm": 1.96, "refractive_index_at_589_nm_by_polarisation": {"perpendicular to the bc plane": 1.9, "along b": 1.94, "along c": 2.03}, "birefringence_at_long_wavelengths": 0.118, "birefringence_at_589_nm": 0.134, "abbe_number": 26, "onset_of_direct_absorption_at_1_per_μm_eV": 4.95, "onset_above_band_gap_eV": 0.39, "onset_of_direct_absorption_at_10_per_μm_eV": 5.1, "direct_absorption_at_589_nm_per_μm": 0, "efficiency_of_an_ideal_solar_cell_0.5_μm_thick_by_direct_absorption_percent": 0.0}, "ground_state": {"method": "r²SCAN", "program": "dft", "energy_above_hull_meV_per_atom": 11, "magnetic_order": "none"}, "notes_on_the_results": {"notes": ["Every transition is moved up by 1.04 eV, which makes the least direct gap 4.56 eV, as in HSE06. That is also its band gap.", "The transition across r²SCAN's least direct gap, at the zone-boundary point k = (0.5, 0.5, 0), is forbidden or nearly so: its Kane energy 2|p|²/m is under 0.01 eV. The first transition at that point whose mean Kane energy is 1 eV or more lies 0.43 eV higher.", "Direct absorption that is under 1 per μm, but can still matter in a thick piece, begins at the least direct gap of 4.56 eV.", "Some polarisation reaches 1 per μm at 4.93 eV, and at 5.02 eV all of them do, a spread of 0.09 eV. The first polarisation lies at 14° from a and the last at 5° from c, 70° apart.", "Up to 12 eV, the mean ε₂, smoothed by 0.1 eV, has peaks of 6.2 at 5.7 eV, 7.2 at 6.2 eV and 3.4 at 9.9 eV."]}, "run_times": {"this_property": ["HSE06 single point with band energies (16 atoms, 45 k-points, bands at 6 k-points): 16 s on 16 vCPUs (Intel Xeon).", "r²SCAN single point with independent-particle optics (16 atoms, 100 k-points, 104 bands, k·p interpolation between the k-points): 36 s on 4 vCPUs (AMD EPYC).", "r²SCAN single point with independent-particle optics (16 atoms, 100 k-points, 1 k-point for the optics, 37 empty bands): 12 s on 4 vCPUs (AMD EPYC).", "Together these used 7.5 vCPU-minutes."]}}